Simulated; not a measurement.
{"formula": "HgCd4Se5", "space_group": "R3m", "property": "effective masses", "method": {"name": "r²SCAN+rVV10 without spin–orbit coupling or phonons, as the bare bands' conductivity masses, averaged over each edge's carriers at 300 K", "program": "The DFT code and BoltzTraP2 26.3.1"}, "notes": ["A carrier's mass is the harmonic mean over directions.", "The distance to the next band is the least at one k-point, among the states within 0.1 eV of the edge.", "Spin–orbit coupling on its heavy atoms can change the masses markedly.", "Spin–orbit coupling splits a degenerate valence top, and can make the holes' density-of-states mass lighter.", "The remaining notes are on the crystal's structure and ground state.", "The ground state's two gaps alone don't show whether spin–orbit coupling has inverted the bands."], "caution": "Some of these results are doubtful; see the notes after them.", "values": {"electron_mass_mₑ": 0.068, "electron_masses_by_direction_mₑ": {"in the ab plane": 0.064, "along c": 0.078}, "electron_density_of_states_mass_mₑ": 0.061, "effective_density_of_conduction_states_at_300_K_per_cm3": 3.8e+17, "conduction_bottom_at": "Γ", "distance_to_the_next_conduction_band_eV": 1.23, "hole_mass_mₑ": 0.94, "hole_masses_by_direction_mₑ": {"in the ab plane": 0.64, "along c": 13}, "hole_density_of_states_mass_mₑ": 1.8, "effective_density_of_valence_states_at_300_K_per_cm3": 5.9e+19, "valence_top_at": "Γ", "distance_to_the_next_valence_band_eV": 0.0}, "structure": {"cell": {"a": 4.322, "c": 52.879}, "sites": [["Hg", "3a", 0, 0, 0], ["Cd", "3a", 0, 0, 0.1997], ["Cd", "3a", 0, 0, 0.4], ["Cd", "3a", 0, 0, 0.5995], ["Cd", "3a", 0, 0, 0.7999], ["Se", "3a", 0, 0, 0.0503], ["Se", "3a", 0, 0, 0.2497], ["Se", "3a", 0, 0, 0.45], ["Se", "3a", 0, 0, 0.6494], ["Se", "3a", 0, 0, 0.8499]], "relaxed_in": "r²SCAN+rVV10", "starting_structure": "a calculated one from the Alexandria database"}, "ground_state": {"method": "r²SCAN+rVV10", "program": "dft", "energy_above_hull_meV_per_atom": 7, "magnetic_order": "none"}, "notes_on_the_results": {"notes": ["Two bands meet at the valence top.", "The gap of these bands, 0.48 eV, is well under HSE06's with spin–orbit coupling, 0.85, so a light band's mass is probably too light.", "The remaining notes are on the crystal's structure and ground state.", "In r²SCAN+rVV10, a gap as narrow as this crystal's is often half the real one, or less."], "on_the_method": {"known_error": "These bands' gap is far from HSE06's, which our tests don't cover, and a light band's mass can then be off by a factor of two or more."}}, "run_times": {"this_property": ["r²SCAN+rVV10 single point with band energies, 2 runs (10 atoms, 100 k-points): 15 s (bands at 1 k-point) and 26 s (bands at 28 k-points) on 4 vCPUs (AMD EPYC).", "r²SCAN+rVV10 single point with band energies, 5 runs (10 atoms, 100 k-points): from 15 s (bands at 78 k-points) to 30 s (bands at 320 k-points) on 16 vCPUs (AMD EPYC), summing to 1.9 min.", "BoltzTraP2, band interpolation and Boltzmann transport (10 atoms, 6 bands, 329 irreducible k-points): 9 s on 4 vCPUs (AMD EPYC).", "Together these used 33 vCPU-minutes."]}}